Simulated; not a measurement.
{"formula": "C10H16I2N2O2", "space_group": "P2_1/c", "property": "Bader charges", "method": {"name": "r²SCAN+rVV10, with Bader's analysis of the density", "program": "our DFT code", "known_error": "In our tests on over 100 crystals, our DFT code's and VASP's mean charges of an element differed by 0.01 e in the median, and by about 0.3 e at most, in perchlorates, where our DFT code's match a calculation with all the electrons."}, "notes": ["Sites are numbered by element in the order of the structure's list, and are given only where an element's atoms differ by 0.05 e or more.", "A Bader charge is not an oxidation state: in a salt it's usually smaller, and in an alloy it also counts how the atoms share the space.", "Our own script averages the atoms' charges, and gives any maximum of the density on a bond between two like atoms of a non-metal or metalloid to those atoms.", "The values leave out spin–orbit coupling.", "The remaining notes are on the crystal's structure and ground state.", "In a crystal of molecules, the gap in r²SCAN+rVV10 was typically 35 to 45% narrower than by G₀W₀ in our tests.", "With spin–orbit coupling a gap in r²SCAN+rVV10 is usually too narrow, so it needn't be nearer the real one than the gap without."], "values": {"mean_charges_e": {"C": 0.04, "H": 0.37, "O": -1.23, "N": -1.21, "I": -0.7}, "charges_of_unlike_sites_e": {"C1": -0.01, "C2": 0.0, "C3": 0.01, "C4": -0.03, "C5": 0.26, "H1": 0.08, "H2": 0.08, "H3": 0.08, "H4": 0.52, "H5": 0.47, "H6": 0.52, "H7": 0.59, "H8": 0.6}, "mean_basin_volumes_Å3": {"C": 11.0, "H": 3.9, "O": 17.5, "N": 13.0, "I": 51.9}}, "structure": {"cell": {"a": 11.389, "b": 7.63, "c": 8.158, "beta": 107.49}, "sites": [["C", "4e", 0.0347, 0.099, 0.2223], ["C", "4e", 0.0653, 0.0033, 0.515], ["C", "4e", 0.0936, 0.5936, 0.3094], ["C", "4e", 0.1125, 0.0567, 0.3814], ["C", "4e", 0.1411, 0.5453, 0.1804], ["H", "4e", 0.0727, 0.1379, 0.1209], ["H", "4e", 0.1553, 0.6265, 0.435], ["H", "4e", 0.2108, 0.0672, 0.4028], ["H", "4e", 0.3024, 0.5995, 0.1164], ["H", "4e", 0.3092, 0.0844, 0.7298], ["H", "4e", 0.3164, 0.6139, 0.326], ["H", "4e", 0.379, 0.6045, 0.8868], ["H", "4e", 0.4474, 0.7226, 0.0405], ["O", "4e", 0.3652, 0.694, 0.966], ["N", "4e", 0.2742, 0.543, 0.2153], ["I", "4e", 0.378, 0.1195, 0.1661]], "relaxed_in": "r²SCAN+rVV10", "starting_structure": "a measured one from the Crystallography Open Database"}, "ground_state": {"method": "r²SCAN+rVV10", "program": "our DFT code", "energy_above_hull_meV_per_atom": 116, "magnetic_order": "none"}, "run_times": {"this_property": ["Our DFT code, r²SCAN+rVV10 single point with Bader charges (64 atoms, 60 k-points): 45 s on 16 vCPUs (Intel Xeon)."]}}